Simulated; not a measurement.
{"formula": "Rb2Cu3ZnF12", "space_group": "R-3m", "property": "relaxed structure and formation energy", "method": {"name": "r²SCAN", "program": "dft", "known_error": "On oxides and halides in our tests, it missed measured formation enthalpies by 0.07 eV per atom and volumes by 1% on average. Its competing phases and elements may have used any of our builds. Put on one zero, their energies agreed within 0.13 meV per atom in nine of ten, but about one magnetic run in fifty ended in another state."}, "notes": ["A learned potential took the relaxation's first steps, and DFT finished it. No distortion of lower symmetry was looked for, except any that an order of spins or orbitals brings, so the crystal may be unstable against one.", "The hull is built from a list of measured and predicted phases of these elements, in the same method. Most of those were relaxed by a learned potential and then loosely by DFT, which in a few left the potential's cell as it was.", "In our tests the cohesive energies of 22 transition metals missed by 0.4 eV per atom on average, and a compound carries its elements' errors in proportion.", "The states at the Fermi level are averaged over about 0.1 eV.", "A label such as F1 counts that element's sites, in the structure's order.", "The formation energy is relative to bcc Rb, fcc Cu, hcp Zn and F₂ molecules.", "Our list of phases has no other structure of this formula, so none was compared.", "Without a U, r²SCAN can turn an insulating oxide or halide with moments into a metal.", "r²SCAN can give a metal moments that are too large, or that the real one lacks, and can choose the wrong order."], "caution": "Some of these results are doubtful; see the notes after them.", "values": {"formation_energy_eV_per_atom": -2.234, "energy_above_hull_meV_per_atom": 0, "cohesive_energy_eV_per_atom": 3.63, "band_gap_eV": 0.0, "states_at_fermi_level_per_eV_per_atom": 0.24, "unenhanced_sommerfeld_coefficient_mJ_per_K2_per_mol_of_atoms": 0.58, "density_g_per_cm3": 4.17, "volume_Å3_per_atom": 14.49, "magnetic_order": "ferrimagnetic", "kind_of_order_is_decided_in_this_method": false, "net_moment_μB_per_formula_unit": 1.56, "dimensions_of_bonding": 3, "is_polar": false, "nearest_neighbours_Å": {"Cu–F": 1.88, "Zn–F": 2.01, "Rb–F": 3.03}, "neighbours": {"Rb": "18 F (6 at 3.03 to 3.13 and 12 at 3.57 to 3.66 Å)", "Cu": "6 F (2 at 1.88 and 4 at 1.93 Å) [CuF₆ octahedron, angles 86 to 94°]", "Zn": "6 F at 2.01 Å [ZnF₆ octahedron, angles 85 to 95°]", "F1": "2 Cu at 1.93 Å (139° apart) and 3 Rb (1 at 3.13, 1 at 3.57 and 1 at 3.66 Å)", "F2": "1 Cu at 1.88 Å, 1 Zn at 2.01 Å (Cu–F–Zn 133°) and 1 Rb at 3.03 Å"}, "shortest_distances_of_other_pairs_Å": {"Cu–Zn": 3.56, "Cu–Cu": 3.61}, "lowest_mixture_of_other_formulas": [{"formula": "RbCu2F6", "space_group": "Fd-3m", "share_of_atoms": 0.5, "formation_energy_eV_per_atom": -2.114, "structure_is_from": "Alexandria"}, {"formula": "RbCuF4", "space_group": "P-62m", "share_of_atoms": 0.333, "formation_energy_eV_per_atom": -2.205, "structure_is_from": "our own calculations"}, {"formula": "ZnF2", "space_group": "P4_2/mnm", "share_of_atoms": 0.167, "formation_energy_eV_per_atom": -2.591, "structure_is_from": "the Materials Project"}], "energy_above_that_mixture_meV_per_atom": -11}, "structure": {"cell": {"a": 7.217, "c": 17.346}, "sites": [["Rb", "6c", 0, 0, 0.3752], ["Cu", "9d", 0.5, 0, 0.5], ["Zn", "3a", 0, 0, 0], ["F", "18h", 0.1298, 0.8702, 0.1863], ["F", "18h", 0.1369, 0.8631, 0.9395]], "relaxed_in": "r²SCAN", "before_relaxation": {"source": "a calculated one from the Alexandria database", "space_group": "R-3m", "cell": {"a": 7.319, "c": 17.68}, "sites": [["Rb", "6c", 0, 0, 0.3749], ["Cu", "9d", 0.5, 0, 0.5], ["Zn", "3a", 0, 0, 0], ["F", "18h", 0.1317, 0.8683, 0.1875], ["F", "18h", 0.1375, 0.8625, 0.94]]}}, "notes_on_the_results": {"notes": ["Through its 6 F, Cu shares corners with 4 Cu (Cu–F–Cu 139°) and 2 Zn. Through its 6 F, Zn shares corners with 6 Cu. That count leaves out Rb.", "The relaxed crystal is itself among the listed phases, one from Alexandria.", "The magnetic order is undecided, since the lowest states are too close to rank with confidence.", "In its magnetic order, a distortion strains the crystal by up to 1.0% and shifts atoms by up to 0.02 Å, which is averaged out in the structure that is given. Before that averaging, 2/3 of Cu has 6 F (2 at 1.88, 2 at 1.90 and 2 at 1.95 Å) and 1/3 has 6 F (2 at 1.87 and 4 at 1.93 Å).", "Its Fermi level lies about 0.4 eV above a gap of about 0.4 eV, with 1 electron between them for every 18 atoms."]}, "run_times": {"relaxation_and_ground_state": ["The learned potential PET-MAD, first guess at the structure, which DFT may not use (18 atoms): 15 s on 4 vCPUs (AMD EPYC).", "r²SCAN single point, 4 runs (18 atoms): from 6 s (5×5×5 k-mesh, light settings) to 23 s (50 k-points, spin-polarised) on 4 vCPUs, summing to 58 s.", "r²SCAN single point, 11 runs (spin-polarised): from 6 s (36 atoms, 64 k-points, light settings) to 72 s (36 atoms, 242 k-points) on 16 vCPUs, summing to 4.6 min.", "r²SCAN relaxation, 3 runs (spin-polarised): from 9 s (18 atoms, 175 k-points, 5 steps) to 95 s (36 atoms, 108 k-points, 6 steps) on 16 vCPUs, summing to 2.1 min.", "r²SCAN single point with band energies, 2 runs (18 atoms, 484 k-points, spin-polarised): 28 s (bands at 10 k-points) and 64 s (bands at 258 k-points) on 16 vCPUs (Intel Xeon).", "Together these used 2.3 vCPU-hours."]}}